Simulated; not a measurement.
{"formula": "SrLuCuTeSe2", "space_group": "Cmcm", "property": "Bader charges", "method": {"name": "r²SCAN+rVV10, with Bader's analysis of the density", "program": "our DFT code", "known_error": "In our tests on over 100 crystals, our DFT code's and VASP's mean charges of an element differed by 0.01 e in the median, and by about 0.3 e at most, in perchlorates, where our DFT code's match a calculation with all the electrons."}, "notes": ["A Bader charge is not an oxidation state: in a salt it's usually smaller, and in an alloy it also counts how the atoms share the space.", "Our own script averages the atoms' charges, and gives any maximum of the density on a bond between two like atoms of a non-metal or metalloid to those atoms.", "The values leave out spin–orbit coupling.", "The remaining notes are on the crystal's structure and ground state.", "r²SCAN+rVV10 puts Cu's and Ag's filled d levels too high, so such a compound's gap is typically 0.6 to 1.1 eV too narrow, and can close."], "structure": {"cell": {"a": 4.084, "b": 13.881, "c": 10.894}, "sites": [["Sr", "4c", 0, 0.2249, 0.25], ["Lu", "4a", 0, 0, 0], ["Cu", "4c", 0, 0.5272, 0.25], ["Te", "4c", 0, 0.9105, 0.25], ["Se", "8f", 0, 0.3702, 0.5676]], "relaxed_in": "r²SCAN+rVV10", "starting_structure": "a calculated one from the Open Quantum Materials Database"}, "values": {"mean_charges_e": {"Sr": 1.51, "Lu": 1.88, "Cu": 0.19, "Te": -1.08, "Se": -1.25}, "mean_basin_volumes_Å3": {"Sr": 19.7, "Lu": 14.7, "Cu": 14.6, "Te": 37.6, "Se": 33.9}}, "ground_state": {"method": "r²SCAN+rVV10", "program": "our DFT code", "energy_above_hull_meV_per_atom": 45, "magnetic_order": "none"}, "run_times": {"this_property": ["Our DFT code, r²SCAN+rVV10 single point with Bader charges (12 atoms, 144 k-points): 74 s on 4 vCPUs (Intel Xeon)."]}}